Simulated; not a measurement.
{"formula": "AgBiCr4O14", "space_group": "I4", "property": "spin–orbit splittings at the band edges", "method": {"name": "r²SCAN with spin–orbit coupling", "program": "dft", "known_error": "In our tests on 11 semiconductors with no atom heavier than tellurium, r²SCAN's split-off energies were typically 5% under the measured ones (in Carrier and Wei, arXiv:cond-mat/0403409), while its gaps are usually too narrow, and its spin splittings have had only one test against measurement (Sakano et al., arXiv:1205.3005)."}, "notes": ["The bands, and so the gap, were made self-consistent with spin–orbit coupling, with no atom moved.", "Coordinates of k are in the reciprocal axes of the conventional cell.", "The remaining notes are on the crystal's structure and ground state.", "With spin–orbit coupling a gap in r²SCAN is usually too narrow, so it needn't be nearer the real one than the gap without."], "values": {"r²SCAN_gap_without_the_coupling_eV": 2.04, "r²SCAN_gap_with_the_coupling_eV": 1.9, "valence_top_at": "near k = (0.58, 0.08, 0.33)", "conduction_bottom_at": "near k = (0, 0, 0.67)", "valence_spin_splitting_meV": 26, "valence_spin_splitting_coefficient_α_eV_Å": 0.09, "conduction_spin_splitting_meV": 30}, "structure": {"cell": {"a": 8.537, "c": 8.056}, "sites": [["Ag", "2a", 0, 0, -0.0075], ["Bi", "2a", 0, 0, 0.4107], ["Cr", "8c", 0.1205, 0.3379, 0.7104], ["O", "4b", 0, 0.5, 0.1861], ["O", "8c", 0.0724, 0.246, 0.8743], ["O", "8c", 0.0991, 0.2256, 0.5491], ["O", "8c", 0.1031, 0.8015, 0.2227]], "relaxed_in": "r²SCAN", "starting_structure": "a measured one from the Crystallography Open Database"}, "ground_state": {"method": "r²SCAN", "program": "dft", "energy_above_hull_meV_per_atom": 0, "magnetic_order": "none"}, "notes_on_the_results": {"notes": ["Without the coupling, the valence edge at the zone-boundary point k = (0.5, 0.5, 0.5) has three levels within 229 meV. With it, the second pair of levels there lies 204 meV lower than the first, and the third 325 meV lower. The closest fit to one threefold level has a split-off energy of 159 meV. That doesn't count as a value, since without the coupling another level lies only 176 meV beyond them, and may be among those pairs.", "Without the coupling, the conduction edge isn't a threefold level that lies clear of the other bands, so it gets no split-off energy.", "Spins at the valence edge: the band's two branches lie 26 meV apart. The edge lies 0.156 Å⁻¹ from the zone-boundary point k = (0.5, 0, 0.5), where time reversal makes them meet, and 7.8 meV higher than the band there. Near that point they part by 2αk, with a linear coefficient α of 0.09 eV Å roughly across [0 3 1] and next to nothing along it. The spins mix Rashba's pattern with Dresselhaus's. Their component along any one axis makes up at most 67% of their squared length, with each direction of k weighted by its splitting squared. By the same measure, Rashba's pattern makes up 62%. The points that are equivalent to it, or nearly, have other axes, and over them all the share is 36%.", "Spins at the conduction edge: the band's two branches lie 30 meV apart, with their spins along [0 0 1]. The edge is a valley away from the k-points at which time reversal makes them meet, so it has no linear coefficient. Of such points the band comes nearest to the edge at the zone-boundary point k = (1, 0, 0), 8.7 meV higher, near which its branches part by 2αk, with α of 0.16 eV Å across [0 0 1] and next to nothing along it.", "The remaining notes are on the crystal's structure and ground state.", "Without spin–orbit coupling, a wide gap in r²SCAN of an oxide of Bi is typically within about 10% of the measured edge of absorption."]}, "run_times": {"this_property": ["r²SCAN+SOC single point with band energies (20 atoms, 32 k-points, with a search for the band edges over many further k-points): 54 s on 16 vCPUs (AMD EPYC)."]}}